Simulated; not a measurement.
{"formula": "CaScZn4", "space_group": "Pmmm", "property": "electric field gradients and quadrupole couplings", "method": {"name": "r²SCAN", "program": "dft", "known_error": "In our tests on 74 crystals, 83 quadrupole couplings of various elements lay typically 10% from the measured ones, and within 25% four times in five, though small ones can be far off."}, "notes": ["The gradients are for atoms at rest. Vzz is the tensor's principal value of largest size. A coupling is the size of eQVzz/h, for the isotope's tabulated quadrupole moment Q (Stone, IAEA, INDC(NDS)-0833, 2021). A site's number counts its element's sites in the structure's order."], "caution": "Some of these results are doubtful; see the notes after them.", "values": {"sites": {"Ca": {"Vzz_1e21_V_per_m2": 0.51, "asymmetry": 0.69, "isotope": "43Ca", "quadrupole_coupling_size_MHz": 0.504, "highest_NQR_line_MHz": 0.103}, "Sc": {"Vzz_1e21_V_per_m2": -1.77, "asymmetry": 0.25, "Vzz_axis": "along a (towards a neighbouring Sc)", "isotope": "45Sc", "quadrupole_coupling_size_MHz": 9.39, "highest_NQR_line_MHz": 2.0}, "Zn1": {"Vzz_1e21_V_per_m2": 8.15, "asymmetry": 0.13, "isotope": "67Zn", "quadrupole_coupling_size_MHz": 24.0, "highest_NQR_line_MHz": 7.19}, "Zn2": {"Vzz_1e21_V_per_m2": 8.21, "asymmetry": 0.11, "isotope": "67Zn", "quadrupole_coupling_size_MHz": 24.2, "highest_NQR_line_MHz": 7.25}}}, "structure": {"cell": {"a": 3.321, "b": 4.398, "c": 7.706}, "sites": [["Ca", "1a", 0, 0, 0], ["Sc", "1g", 0, 0.5, 0.5], ["Zn", "2s", 0.5, 0, 0.3409], ["Zn", "2t", 0.5, 0.5, 0.1769]], "relaxed_in": "r²SCAN", "starting_structure": "a calculated one from the Alexandria database"}, "ground_state": {"method": "r²SCAN", "program": "dft", "energy_above_hull_meV_per_atom": 46, "magnetic_order": "none"}, "notes_on_the_results": {"notes": ["At Ca, Zn1 and Zn2, a coarser mesh of k-points may change the gradient by up to a quarter, or by 0.04 × 10²¹ V/m² where it is small."]}, "run_times": {"this_property": ["r²SCAN single point with electric field gradients (6 atoms, 3,536 k-points): 18 s on 16 vCPUs (AMD EPYC).", "r²SCAN single point with electric field gradients (6 atoms, 1,680 k-points): 44 s on 4 vCPUs (Intel Xeon).", "Together these used 7.7 vCPU-minutes."]}}